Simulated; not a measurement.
{"formula": "CaCo2As2", "space_group": "I4/mmm", "property": "phonon spectrum", "method": {"name": "harmonic phonons by finite displacements in r²SCAN", "program": "The DFT code for the forces and phonopy 4.13 for the interpolation, with our own scripts for the force constants and sums", "known_error": "In our tests on crystals that r²SCAN makes magnetic metals, the highest optical frequency at Γ, without any longitudinal shift, was typically 4% from the measured one and at worst 19% (12 crystals), but it gave a stable ferromagnet (hcp Co) a large imaginary mode in two programs."}, "notes": ["The force constants are from frozen waves at 10 distinct wavevectors, on a superlattice that is at least 11 Å across.", "The electrons are smeared by 0.15 eV, which weakens any anomaly that comes from the Fermi surface.", "The sums over the modes are given whether or not the crystal survives to each temperature, and leave out anharmonicity, thermal expansion, the electrons' part and the spins' part.", "The k-points can move a metal's low modes far: in our tests a denser mesh raised one by half in one metal, and made a large imaginary one real in another.", "The spectrum is that of this magnetic state, and weak moments that the real metal lacks could hide an instability.", "An instability that the Fermi surface causes between the calculated wavevectors could be missed, as could a weak one to a uniform strain.", "The Debye temperature is that of a Debye spectrum with the same mean frequency, and can lie far from the usual one, which rests on the sound waves.", "The dispersion's lines are in the reciprocal axes of the conventional cell, and run from Γ up to the wave that doubles the primitive cell. A point with * is interpolated, which is least sure for the lowest branches, and can make a real mode imaginary.", "Wavevectors q are in the reciprocal axes of the conventional cell.", "The remaining notes are on the crystal's structure and ground state.", "r²SCAN puts the magnetic metals Cr, Fe and Co too low in energy beside many of their compounds, so one that has been made can seem unstable, most of all where that element is among its competing phases.", "r²SCAN can give a metal moments that are too large, or that the real one lacks, and can choose the wrong order."], "structure": {"cell": {"a": 4.005, "c": 10.099}, "sites": [["Ca", "2a", 0, 0, 0], ["Co", "4d", 0, 0.5, 0.25], ["As", "4e", 0, 0, 0.3638]], "relaxed_in": "r²SCAN", "starting_structure": "a calculated one from the Materials Project"}, "values": {"has_imaginary_modes": false, "highest_frequency_cm-1": 280, "optical_frequencies_at_gamma_cm-1": [122, 122, 169, 169, 175, 175, 221, 245, 268, 268, 278, 278], "frequencies_at_zone_boundary_cm-1": {"q = (0, 0, 1)": [70, 70, 104, 113, 113, 160, 160, 166, 183, 199, 263, 265, 265, 280, 280], "q = (1/2, 0, 1/2)": [95, 99, 100, 101, 156, 166, 178, 180, 202, 235, 244, 252, 257, 271, 272], "q = (1/2, 1/2, 0)": [106, 109, 125, 138, 164, 169, 171, 214, 214, 237, 238, 248, 255, 259, 264]}, "dispersion_cm-1": {"(ζ, 0, 0)": {"ζ = 0": [0, 0, 0, 122, 122, 169, 169, 175, 175, 221, 245, 268, 268, 278, 278], "ζ = 1/4*": [61, 61, 101, 116, 152, 163, 167, 169, 181, 220, 243, 267, 269, 270, 274], "ζ = 1/2": [96, 99, 100, 102, 155, 166, 178, 181, 202, 234, 244, 252, 257, 271, 272], "ζ = 3/4*": [81, 87, 96, 111, 152, 161, 166, 179, 182, 204, 258, 265, 267, 270, 277], "ζ = 1": [70, 70, 104, 113, 113, 160, 160, 166, 183, 199, 263, 265, 265, 280, 280]}, "(ζ, ζ, 0)": {"ζ = 0": [0, 0, 0, 122, 122, 169, 169, 175, 175, 221, 245, 268, 268, 278, 278], "ζ = 1/8*": [44, 51, 75, 126, 134, 165, 167, 170, 180, 219, 243, 268, 269, 272, 277], "ζ = 1/4": [77, 90, 117, 133, 161, 163, 164, 174, 192, 215, 240, 260, 265, 270, 275], "ζ = 3/8*": [98, 104, 128, 133, 162, 167, 180, 196, 206, 223, 242, 247, 260, 267, 268], "ζ = 1/2": [106, 109, 125, 138, 164, 169, 171, 214, 214, 237, 238, 248, 255, 259, 264]}, "(0, 0, ζ)": {"ζ = 0": [0, 0, 0, 122, 122, 169, 169, 175, 175, 221, 245, 268, 268, 278, 278], "ζ = 1/4*": [25, 25, 35, 121, 121, 168, 168, 174, 176, 219, 245, 268, 268, 278, 278], "ζ = 1/2": [47, 47, 68, 118, 118, 165, 165, 171, 178, 211, 250, 267, 267, 279, 279], "ζ = 3/4*": [63, 63, 94, 114, 114, 161, 161, 168, 181, 203, 259, 266, 266, 279, 279], "ζ = 1": [70, 70, 104, 113, 113, 160, 160, 166, 183, 199, 263, 265, 265, 280, 280]}}, "density_of_states": {"bin_width_cm-1": 20, "percent_of_modes": [0, 0, 1, 3, 7, 11, 6, 3, 17, 10, 5, 4, 13, 20]}, "mean_frequency_cm-1": 187, "mean_frequency_by_element_cm-1": {"Ca": 169, "Co": 196, "As": 187}, "debye_temperature_of_the_mean_frequency_K": 358, "widest_gap_cm-1": 0, "zero_point_energy_meV_per_atom": 34.7, "vibrational_free_energy_meV_per_atom": {"50 K": 34, "100 K": 32, "200 K": 16, "298 K": -11, "600 K": -135, "1000 K": -358}, "vibrational_entropy_J_per_K_mol_atoms": {"50 K": 2.1, "100 K": 8.8, "200 K": 21.4, "298 K": 30.3, "600 K": 47.1, "1000 K": 59.7}, "isochoric_heat_capacity_J_per_K_mol_atoms": {"50 K": 5.3, "100 K": 14.3, "200 K": 21.3, "298 K": 23.2, "600 K": 24.5, "1000 K": 24.8}, "isochoric_specific_heat_at_298_K_J_per_g_K": 0.376, "mean_on_site_force_constant_N_per_m": {"Ca": 69, "Co": 149, "As": 177}, "rms_displacement_along_one_axis_at_298_K_Å": {"Ca": 0.089, "Co": 0.079, "As": 0.075}, "rms_displacement_along_one_axis_at_0_K_Å": {"Ca": 0.051, "Co": 0.042, "As": 0.039}, "rms_displacement_by_axis_at_298_K_Å": {"Ca": {"c": 0.092, "perpendicular to c": 0.087}, "Co": {"c": 0.089, "perpendicular to c": 0.074}, "As": {"c": 0.082, "perpendicular to c": 0.072}}}, "ground_state": {"method": "r²SCAN", "program": "dft", "energy_above_hull_meV_per_atom": 1, "magnetic_order": "ferromagnetic"}, "notes_on_the_results": {"notes": ["The zone's boundary is listed only where a wave doubles the cell. The softest mode there has 54% of its kinetic energy on As and 46% on Co, and moves the atoms mostly perpendicular to c.", "The spectrum has no gap wider than 6 cm⁻¹.", "The forces are those of its calculated ferromagnetic order at 0 K."]}, "run_times": {"this_property": ["r²SCAN single point (5 atoms, 1,152 k-points, spin-polarised): 16 s on 4 vCPUs (AMD EPYC).", "r²SCAN single point, 35 runs (spin-polarised): from 33 s (5 atoms, 1,152 k-points) to 3.7 min (20 atoms, 288 k-points) on 16 vCPUs (AMD EPYC), summing to 63 min.", "phonopy, phonon spectrum and thermal properties from given force constants (5 atoms): 2 s on 4 vCPUs (AMD EPYC).", "phonopy, phonon density of states from given force constants (5 atoms): 2 s on 4 vCPUs (AMD EPYC).", "phonopy, phonon dispersion from given force constants (5 atoms): 2 s on 4 vCPUs (AMD EPYC).", "Together these used 17 vCPU-hours."]}}